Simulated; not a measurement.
{"formula": "PaIO6", "space_group": "R-3", "property": "spin–orbit splittings at the band edges", "method": {"name": "r²SCAN with spin–orbit coupling", "program": "dft", "known_error": "In our tests on 11 semiconductors with no atom heavier than tellurium, r²SCAN's split-off energies were typically 5% under the measured ones (in Carrier and Wei, arXiv:cond-mat/0403409), while its gaps are usually too narrow, and its spin splittings have had only one test against measurement (Sakano et al., arXiv:1205.3005)."}, "notes": ["The bands, and so the gap, were made self-consistent with spin–orbit coupling, with no atom moved.", "The crystal has an inversion, which with time reversal keeps every level twofold, so no band's spins are split.", "Coordinates of k are in the reciprocal axes of the conventional cell.", "The remaining notes are on the crystal's structure and ground state.", "Few compounds of Pa have been made, so a missing competing phase is likelier than usual.", "Where empty 5f levels set the gap, that in r²SCAN can be far narrower than a hybrid functional's, and we haven't tested it against measurement."], "values": {"r²SCAN_gap_without_the_coupling_eV": 2.86, "r²SCAN_gap_with_the_coupling_eV": 2.82, "valence_top_at": "zone-boundary point k = (0.5, 0, 0.5)", "conduction_bottom_at": "zone-boundary point k = (0, 0, 1.5)", "valence_spin_splitting_meV": 0, "valence_spin_splitting_coefficient_α_eV_Å": 0, "conduction_spin_splitting_meV": 0, "conduction_spin_splitting_coefficient_α_eV_Å": 0}, "structure": {"cell": {"a": 5.497, "c": 13.94}, "sites": [["Pa", "3a", 0, 0, 0], ["I", "3b", 0, 0, 0.5], ["O", "18f", 0.0255, 0.436, 0.244]], "relaxed_in": "r²SCAN", "starting_structure": "a calculated one from the Alexandria database"}, "ground_state": {"method": "r²SCAN", "program": "dft", "energy_above_hull_meV_per_atom": 2, "magnetic_order": "none"}, "notes_on_the_results": {"notes": ["Without the coupling, neither edge is a threefold level that lies clear of the other bands, so no split-off energy is given."]}, "run_times": {"this_property": ["r²SCAN+SOC single point with band energies (8 atoms, 98 k-points, with a search for the band edges over many further k-points): 6 s on 16 vCPUs (AMD EPYC)."]}}